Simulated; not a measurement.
{"material": "amorphous SiO₂/largely crystalline HfO₂ with an oxide layer of 75% Ge and 25% Mg", "family": "dipole layers between amorphous silica and largely crystalline hafnia", "design": {"dopant": "Mg", "codopant": "Ge", "share": 75}, "added_cations_1e14_per_cm2": {"Ge": 5.44, "Mg": 1.81}, "method": "Learned potentials made this structure. NEP89 quenched the two films, and PET-MAD relaxed them, and then, with every mass set to 25 u, melted the middle of the stack at 5000 K, held it at 3200 K for 4.5 ps, cooled it to 1400 K in 9 ps and then to 100 K, and relaxed it. r²SCAN in our DFT code at 500 eV (PAW, Γ point, dipole correction) then relaxed it for up to 12 steps, towards 0.12 eV/Å. Atoms tagged 0 stayed where the potentials put them, and those tagged 2 moved as one body. The undoped stacks' and crystalline oxides' values were calculated beforehand in our DFT code, with the same PAW files. A threshold shift is the vacuum step of a blank, which is the same stack with a layer of HfO₂, less this stack's.", "check_against_measurements": {"summary": "This method missed its check against measured shifts twice. At first, against the stack with no layer, only three of La, Al, Y, Mg and Sc had the right sign, where four were asked. The blank was brought in after that, and Ti, Ta, Sr and three lanthanides were tried, the last with Y standing in for them in the melt. Differences between layers were then 0.32 V off (root mean square), where 0.25 was allowed and predicting no change gives 0.44. Against the blank, ten of the 11 shifts were too negative, and two of the three measured as positive weren't reproduced. The most negative shift was about twice the largest reported for it, and for the four new elements with negative measured shifts, differences were no better than predicting none. So the check supports a large change's direction, and not its size. Most measured doses are unknown, and two values are inferred from abstracts. The other elements, and the gap, thickness and energy, are unchecked.", "properties": {"threshold shift": {"bar": "missed, with differences between layers 0.32 V off, where 0.25 was allowed and predicting no change gives 0.44, and two of three measured positive shifts not reproduced", "least_change_taken_as_resolved": "0.75 V"}}}, "limits": "There is no silicon channel, gate metal or fixed charge, and the layer was put at the interface by hand. The potentials have no explicit long-range electrostatics. PET-MAD's energies favour large dipoles more than r²SCAN's do, so it probably exaggerates differences between layers. The slab's free faces can set its gap. The melt's height is fixed by an assumed volume for each oxide, which the added thickness mostly repeats.", "zero_of_the_shifts": "The blank only adds HfO₂ to HfO₂, which should shift nothing, yet its vacuum step lies 0.26 ± 0.05 V from that of the stack with no layer, for an unknown cause. So the zero of these shifts is unsure by about that much, and those from the blank were mostly more negative than the measured ones. This layer's mean shift is negative from the blank and positive from the stack with no layer, so the calculation doesn't show which way it moves a threshold.", "cells": 127, "threshold_shift_V": {"mean": -0.193, "standard_error": 0.07}, "added_thickness_angstrom": {"mean": 2.375, "standard_error": 0.021}, "slab_gap_r2SCAN_plus_HSE06_opening_eV": {"mean": 4.665, "standard_error": 0.068}, "energy_per_cation_from_crystalline_oxide_eV": {"mean": 0.253, "standard_error": 0.032}, "single_cells_shifts_V": [-1.33, -0.54, -2.14, -1.09, 0.34, 0.41, 0.12, 0.21, -0.22, -1.25, -0.8, -0.6, -1.89, -0.64, 1.93, -0.01, 0.89, -0.44, 0.36, -0.45, -0.27, -0.65, 0.65, -0.0, 0.79, 0.13, 0.3, -0.56, 0.15, 1.97, 0.34, 0.42, -0.26, -0.23, 0.59, -0.33, -0.5, -1.75, -0.9, 0.03, -1.0, -0.09, -0.09, 0.32, -2.26, 0.19, -0.2, 1.74, -0.89, -0.9, -0.47, -1.06, 0.89, -1.02, -0.14, 0.3, -1.26, 0.26, 0.27, 0.08, 1.18, 0.42, 0.71, 1.43, -0.25, -0.38, 1.12, -0.36, -0.37, 0.41, -0.02, 0.67, 1.08, -0.35, -0.15, -0.74, 1.13, -0.7, -0.25, -0.34, -0.83, 0.21, 0.07, -0.94, -0.51, 0.22, -0.78, 0.41, -0.55, -1.52, -0.38, -0.88, 0.11, -0.8, -1.18, 0.57, 0.09, -0.15, -0.32, -0.42, -0.94, -1.2, 0.59, -0.7, 0.1, -0.2, -0.69, -1.08, 0.88, -0.85, -0.06, 0.69, 1.22, 0.19, -0.42, -1.89, -0.33, -0.41, -0.27, -0.83, -0.18, -1.09, -1.18, -0.97, 0.17, -0.1, 0.88], "report": "Means over 127 cells, each ± its standard error. Learned potentials melted, quenched and relaxed them, and r²SCAN relaxed their middles further.\nLeft out: 1 because the gap was under 0.2 eV.\nThreshold shift from the blank: −0.19 ± 0.07 V. Single cells scatter by 0.79 V, with quartiles of −0.72, −0.23 and +0.29 V.\nThat is a dipole of −0.07 ± 0.03 D for each added cation, counted positive where the hafnia's side is positive.\nFrom the stack with no layer, the shift would be +0.06 ± 0.08 V. The check against measurements didn't settle which zero is better. Of its oxygens, 30% also bind Si and 57% Hf. Its depths have a standard deviation of 1.9 Å.\nMg: effective coordination number 4.2, with Mg–O bonds of 2.02 Å. Of its oxygens, 36% also bind Si and 59% Hf. Its depths have a standard deviation of 2.2 Å.\nAgainst the stack with no layer, Si–O–Si bridges change by −1.3 ± 0.2 a cell, and oxygens on just one Si by +2.8 ± 0.4. Against the blank, whose HfO₂ itself opens about two bridges, they change by +0.7 ± 0.2 and −1.3 ± 0.4.\nCells with an O–O bond: 1.\nThickness added to the stack with no layer: +2.37 ± 0.02 Å. The melt was held 2.29 Å taller, by an assumed 31.6 Å³ for each added cation with its oxygen, so this thickness mostly repeats an input.\nGap of the whole slab: 4.66 ± 0.07 eV, against 5.09 in the blank. It is r²SCAN's mean of 3.57 eV, plus the 1.09 eV that HSE06 adds in 4 of the cells.\nIn r²SCAN the highest filled state lies 95% on O, with 29% in the two unmelted outer layers. In r²SCAN the lowest empty state lies 54% on O, 22% on Hf, 19% on Ge, with 22% in the two unmelted outer layers. A state's shares are as our DFT code divides it among the atoms, and another division would give other shares.\nEnergy to take in a cation from GeO₂ (space group 136, relaxed in r²SCAN in VASP) and MgO (space group 225, relaxed in r²SCAN in VASP): +0.25 ± 0.03 eV. It includes what the fast quench leaves in the glass.\nr²SCAN's root mean square force on the melted atoms was 0.18 eV/Å before it relaxed them. The largest force left in a cell has a median of 0.10 eV/Å, and is at most 0.74.", "run_times": ["melt and quench of 2 cells with the learned potential PET-MAD, 64 runs (166 atoms): 1,960 to 6,501 s each on 4 vCPUs (AMD EPYC, Intel Xeon).", "r²SCAN relaxation in our DFT code, 128 runs (166 atoms): 92 to 930 s each on 16 vCPUs (AMD EPYC, Intel Xeon).", "HSE06 single point in our DFT code, 4 runs (166 atoms): 463 to 975 s each on 16 vCPUs (AMD EPYC, Intel Xeon)."]}